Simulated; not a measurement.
{"formula": "Co3O4", "space_group": "Fd-3m", "property": "vacancy", "of": {"defect": "Co vacancy", "site": ["Co", "8a", 0.125, 0.125, 0.125], "charge": 0}, "method": {"name": "r²SCAN+U (U = 2.3 eV on Co) supercell, relaxed in a fixed cell", "program": "dft", "known_error": ""}, "notes": ["It is in an antiferromagnetic supercell of 112 atoms that repeats every 11.4 Å.", "With a U, the energy of elemental Co has a shift that is fitted to measured formation enthalpies.", "In the compound the chemical potential of Co is at most its element's, and wherever it is lower, the vacancy costs less by as much.", "Only the neutral defect was calculated, though in a crystal with a gap a charged one may cost less.", "An element's sites are numbered in the order in which the structure lists them.", "The remaining notes are on the crystal's structure and ground state.", "In our tests on oxides, the gap in r²SCAN with a U missed measured ones by 0.5 eV on average, and was about as often too wide as too narrow.", "r²SCAN+U can choose the wrong magnetic order, or give one to a crystal that really has none."], "caution": "Some of these results are doubtful; see the notes after them.", "values": {"formation_energy_with_its_atom_put_in_its_element_eV": 4.99, "element_as": "Co's fitted energy", "change_of_net_moment_muB": 1.0}, "structure": {"origin_choice": 2, "cell": {"a": 8.085}, "sites": [["Co", "8a", 0.125, 0.125, 0.125], ["Co", "16d", 0.5, 0.5, 0.5], ["O", "32e", 0.2639, 0.2639, 0.2639]], "relaxed_in": "r²SCAN+U (U = 2.3 eV on Co)", "starting_structure": "a measured one from the Crystallography Open Database"}, "ground_state": {"method": "r²SCAN+U", "program": "dft", "energy_above_hull_meV_per_atom": 0, "magnetic_order": "antiferromagnetic"}, "notes_on_the_results": {"notes": ["Those differ slightly, which adds to the error of any difference between the runs, and can by itself fail a check.", "Of the sites that DFT relaxed, the cheapest is Co1.", "Relaxing moves the nearest atoms: 4 O by 0.07 Å outwards.", "The crystal's gap in r²SCAN+U is 2.38 eV, and the vacancy leaves 2.0 empty states about 0.3 eV above the valence band. Its filled levels lie up to about 0.3 eV above the valence band.", "If Co's charge in the crystal is +2, as was assumed, its vacancy leaves two holes. A U can hold them on single atoms, so relaxations were started with them on chosen atoms, and with none chosen. In the lowest, no single atom with a U takes up much of them. Of the four starts, one ended in that state. The start on 2 Co at 3.5 Å ended with them partly on 2 Co at 3.5 Å, 0.30 eV higher, and with a net moment of 3.0 μB in the cell against the lowest's 1.0. The start on 1 Co at 3.5 Å and 1 Co at 5.7 Å ended with them partly on 1 Co at 3.5 Å, 0.08 eV higher. The start on 2 Co at 5.7 Å ended with them partly on 2 Co at 5.7 Å, 0.54 eV higher, and with a net moment of 3.0 μB in the cell against the lowest's 1.0. No start put a lone hole on a single anion. Other placements may be lower.", "A learned potential (PET-OMat) gave DFT its first guesses, and found no other low minimum by pushing the atoms around this vacancy. Two further starting structures for DFT, on one of the sites, had a new bond between two of the vacancy's anions. Those gave no clearly lower form. Also relaxed: Co1 from a starting structure with bonded anions, 0.01 eV higher (its largest move is O's 0.09 Å); Co2, 0.49 eV higher (its largest move is O's 0.23 Å and its highest filled level lies about 0.5 eV above the valence band); another Co2, 0.51 eV higher (its largest move is O's 0.23 Å and its highest filled level lies about 0.5 eV above the valence band)."]}, "run_times": {"this_property": ["The learned potential PET-OMat, relaxations of a supercell with a vacancy (111 atoms, 3 defect positions): 97 s on 16 vCPUs (AMD EPYC).", "r²SCAN+U relaxation in a fixed cell, 16 runs (9 k-points, spin-polarised): from 1.9 min (112 atoms, 5 steps) to 14 min (111 atoms, 10 steps) on 16 vCPUs (AMD EPYC), summing to 2.2 h.", "r²SCAN+U relaxation in a fixed cell (111 atoms, 9 k-points, spin-polarised, 5 steps): 69 min on 16 vCPUs (AMD EPYC).", "r²SCAN+U single point, 2 runs (28 atoms, spin-polarised): 16 s (36 k-points) and 18 s (64 k-points) on 4 vCPUs (AMD EPYC).", "r²SCAN+U single point, 2 runs (111 atoms, 16 k-points, spin-polarised): 2.0 to 5.8 min each on 16 vCPUs (AMD EPYC).", "Together these used 56 vCPU-hours.", "Its runs, timed or not, include those on the perfect crystal, but not any shared ones behind its element's energy."]}}